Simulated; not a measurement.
{"formula": "Zr2NbAu", "space_group": "P4/mmm", "property": "relaxed structure and formation energy", "method": {"name": "r²SCAN", "program": "our DFT code", "known_error": "On alloys and other crystals with few anions or none in our tests, it missed measured formation enthalpies by 0.05 eV per atom and volumes by 1.5% on average. Its competing phases and elements may have used any of our builds. Put on one zero, their energies agreed within 0.13 meV per atom in nine of ten, but about one magnetic run in fifty ended in another state."}, "notes": ["A learned potential took the relaxation's first steps, and DFT finished it. No distortion of lower symmetry was looked for, except any that an order of spins or orbitals brings, so the crystal may be unstable against one.", "The values with spin–orbit coupling rest on a further run, with no atom moved. All the others leave it out. In our tests on six compounds, our DFT code and VASP differed by 0.01 eV per atom on average in the coupling's effect on the formation energy.", "The hull is built from a list of measured and predicted phases of these elements, in the same method. Most of those were relaxed by a learned potential and then loosely by DFT, which in a few left the potential's cell as it was.", "In our tests the cohesive energies of 22 transition metals missed by 0.4 eV per atom on average, and a compound carries its elements' errors in proportion.", "The states at the Fermi level are averaged over about 0.1 eV.", "The formation energy is relative to ω-Zr (lower in r²SCAN than its usual form), bcc Nb and fcc Au.", "Our list of phases has no other structure of this formula, so none was compared."], "structure": {"cell": {"a": 3.45, "c": 6.71}, "sites": [["Zr", "2g", 0, 0, 0.244], ["Nb", "1c", 0.5, 0.5, 0], ["Au", "1d", 0.5, 0.5, 0.5]], "relaxed_in": "r²SCAN", "before_relaxation": {"source": "a calculated one from the Alexandria database", "space_group": "P4/mmm", "cell": {"a": 3.469, "c": 6.717}, "sites": [["Zr", "2g", 0, 0, 0.2438], ["Nb", "1c", 0.5, 0.5, 0], ["Au", "1d", 0.5, 0.5, 0.5]]}}, "values": {"formation_energy_eV_per_atom": -0.299, "energy_above_hull_meV_per_atom": 40, "cohesive_energy_eV_per_atom": 5.61, "band_gap_eV": 0.0, "states_at_fermi_level_per_eV_per_atom": 0.94, "unenhanced_sommerfeld_coefficient_mJ_per_K2_per_mol_of_atoms": 2.22, "density_g_per_cm3": 9.82, "volume_Å3_per_atom": 19.97, "magnetic_order": "none", "formation_energy_with_spin_orbit_eV_per_atom": -0.317, "band_gap_with_spin_orbit_eV": 0.0, "states_at_fermi_level_with_spin_orbit_per_eV_per_atom": 0.95, "dimensions_of_bonding": 3, "is_polar": false, "nearest_neighbours_Å": {"Zr–Nb": 2.94, "Zr–Au": 2.98}, "neighbours": {"Zr": "4 Nb at 2.94 Å, 4 Au at 2.98 Å and 6 Zr (1 at 3.27, 1 at 3.44 and 4 at 3.45 Å)", "Nb": "8 Zr at 2.94 Å, 2 Au at 3.36 Å and 4 Nb at 3.45 Å", "Au": "8 Zr at 2.98 Å, 2 Nb at 3.36 Å and 4 Au at 3.45 Å"}, "lowest_mixture_of_other_formulas": [{"formula": "Zr2Au", "space_group": "I4/mmm", "share_of_atoms": 0.75, "formation_energy_eV_per_atom": -0.452, "structure_is_from": "the Materials Project"}, {"formula": "Nb", "share_of_atoms": 0.25}], "energy_above_that_mixture_meV_per_atom": 40}, "notes_on_the_results": {"notes": ["No lower state came from starting with parallel or opposed spins."]}, "run_times": {"relaxation_and_ground_state": ["The learned potential PET-MAD, first guess at the structure, which DFT may not use (4 atoms): 13 s on 4 vCPUs (AMD EPYC).", "Our DFT code, r²SCAN single point, 12 runs: from 3 s (4 atoms, 400 k-points, light settings) to 16 s (8 atoms, 250 k-points, spin-polarised, light settings) on 4 vCPUs (AMD EPYC), summing to 86 s.", "Our DFT code, r²SCAN relaxation (4 atoms, 486 k-points, 5 steps): 10 s on 4 vCPUs (AMD EPYC).", "Our DFT code, r²SCAN relaxation (4 atoms, 2,700 k-points, 6 steps): 11 s on 16 vCPUs (AMD EPYC).", "Our DFT code, r²SCAN single point with band energies (4 atoms, 512 k-points, bands at 256 k-points): 11 s on 4 vCPUs (AMD EPYC).", "Our DFT code, r²SCAN single point with density of states (4 atoms, 1,728 k-points): 16 s on 4 vCPUs (AMD EPYC).", "Our DFT code, r²SCAN+SOC single point with density of states (4 atoms, 1,728 k-points): 12 s on 16 vCPUs (AMD EPYC).", "Together these used 15 vCPU-minutes."]}}